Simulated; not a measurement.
{"formula": "Sr3Au9In2", "space_group": "Immm", "property": "Bader charges", "method": {"name": "r²SCAN, with Bader's analysis of the density", "program": "our DFT code", "known_error": "In our tests on over 100 crystals, our DFT code's and VASP's mean charges of an element differed by 0.01 e in the median, and by about 0.3 e at most, in perchlorates, where our DFT code's match a calculation with all the electrons."}, "notes": ["Sites are numbered by element in the order of the structure's list, and are given only where an element's atoms differ by 0.05 e or more.", "A Bader charge is not an oxidation state: in a salt it's usually smaller, and in an alloy it also counts how the atoms share the space.", "Our own script averages the atoms' charges, and gives any maximum of the density on a bond between two like atoms of a non-metal or metalloid to those atoms.", "Electrons between the atoms, as in an electride, count as an atom's unless the density has a maximum there.", "The values leave out spin–orbit coupling."], "structure": {"cell": {"a": 4.619, "b": 9.958, "c": 13.965}, "sites": [["Sr", "2a", 0, 0, 0], ["Sr", "4i", 0, 0, 0.2884], ["Au", "2d", 0.5, 0, 0.5], ["Au", "8l", 0, 0.2905, 0.137], ["Au", "8l", 0, 0.3632, 0.3428], ["In", "4h", 0, 0.1862, 0.5]], "relaxed_in": "r²SCAN", "starting_structure": "a calculated one from the Alexandria database"}, "values": {"mean_charges_e": {"Sr": 1.47, "Au": -0.62, "In": 0.6}, "charges_of_unlike_sites_e": {"Au1": -0.6, "Au2": -0.59, "Au3": -0.66}, "mean_basin_volumes_Å3": {"Sr": 18.6, "Au": 25.1, "In": 19.7}}, "ground_state": {"method": "r²SCAN", "program": "our DFT code", "energy_above_hull_meV_per_atom": 16, "magnetic_order": "none"}, "run_times": {"this_property": ["Our DFT code, r²SCAN single point with Bader charges (14 atoms, 288 k-points): 15 s on 16 vCPUs (AMD EPYC)."]}}